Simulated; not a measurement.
{"formula": "RbSrMgBr5", "space_group": "C2/c", "property": "effective masses", "method": {"name": "r²SCAN+rVV10 without spin–orbit coupling or phonons, as the bare bands' conductivity masses, averaged over each edge's carriers at 300 K", "program": "The DFT code and BoltzTraP2 26.3.1", "known_error": "We have no test on bands as narrow as its holes', whose masses depend strongly on the functional, and whose real carriers often hop as small polarons, while in our tests the electrons' masses of 12 semiconductors were 8% off HSE06's."}, "notes": ["A carrier's mass is the harmonic mean over directions.", "The distance to the next band is the least at one k-point, among the states within 0.1 eV of the edge.", "A density-of-states mass gives the effective density of states at 300 K, and can lie under the conductivity mass where a band isn't parabolic.", "The remaining notes are on the crystal's structure and ground state.", "The gap of a halide in r²SCAN+rVV10 is typically 25 to 35% too narrow, by our tests."], "structure": {"cell": {"a": 9.553, "b": 13.034, "c": 10.387, "beta": 112.65}, "sites": [["Rb", "4e", 0, 0.3551, 0.25], ["Sr", "4a", 0, 0, 0], ["Mg", "4e", 0, 0.6841, 0.25], ["Br", "4e", 0, 0.1017, 0.25], ["Br", "8f", 0.1279, 0.209, 0.6287], ["Br", "8f", 0.1722, 0.4288, 0.9427]], "relaxed_in": "r²SCAN+rVV10", "starting_structure": "a calculated one from the Alexandria database"}, "values": {"electron_mass_mₑ": 0.38, "electron_masses_by_direction_mₑ": {"at 5° from c": 0.4, "across that direction": 0.37}, "electron_density_of_states_mass_mₑ": 0.37, "effective_density_of_conduction_states_at_300_K_per_cm3": 5.8e+18, "conduction_bottom_at": "Γ", "distance_to_the_next_conduction_band_eV": 1.12, "hole_mass_mₑ": 11, "hole_masses_by_direction_mₑ": {"at 7° from [101]": 8.1, "along b": 12, "at 12° from [10−1]": 17}, "hole_density_of_states_mass_mₑ": 7.1, "effective_density_of_valence_states_at_300_K_per_cm3": 4.7e+20, "valence_top_at": "Γ", "distance_to_the_next_valence_band_eV": 0.0}, "ground_state": {"method": "r²SCAN+rVV10", "program": "dft", "energy_above_hull_meV_per_atom": 76, "magnetic_order": "none"}, "run_times": {"this_property": ["r²SCAN+rVV10 single point with band energies, 6 runs (16 atoms, 18 k-points): from 5 s (bands at 12 k-points) to 34 s (bands at 320 k-points) on 16 vCPUs (Intel Xeon), summing to 1.8 min.", "BoltzTraP2, band interpolation and Boltzmann transport (16 atoms, 10 bands, 329 irreducible k-points): 11 s on 4 vCPUs (AMD EPYC).", "Together these used 30 vCPU-minutes."]}}